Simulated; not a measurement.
{"material": "Ti(0001) on CoSi(001) (FeSi structure)", "family": "metal films on ceramics with which they would react", "design": {"metal": "Ti(0001)", "substrate": "CoSi(001)"}, "interface": "Ti(0001) on CoSi(001) (FeSi structure)", "metal_structure": "hcp", "model": "A clean film on a clean face, at 0 K. It is strained to a common cell with at least six of its atoms to a layer, and never to a smaller one or a multiple of that, even where the two lattices match, so it usually meets the face at many different sites. The work of adhesion is the work to part them, or twice the metal's surface energy if that is less. The contact angle follows from it by the Young–Dupré equation.", "method": "r²SCAN+rVV10 with PAW at 450 eV, in the DFT code. The learned potential PET-MAD searched for the face's reconstruction and the film's placing, and DFT relaxed the lowest that it found, with the ceramic's lower half held and the film's outer layers rigid. There is no dipole correction. Each material's crystal and surface energy, and an insulator's band edges, were calculated once beforehand, and aren't among this design's timed runs.", "check_against_measurements": {"summary": "This method failed its check. On 45 pairs that would react, changes in the work of adhesion were 1.3 J/m² from those of liquid drops, mostly read at second hand, where 0.45 was allowed and predicting none gives 0.94. Under half of the large changes had the right sign. The drops' works were divided by 0.78, for temperature. A real drop lies on the products of its reaction, while this film lies on the unreacted crystal. The angle was not scored, and the height and any barrier are unchecked.", "properties": {}}, "caution": "Some of these results are doubtful; see the notes after them.", "work_of_adhesion_J_per_m2": 4.5, "work_to_part_J_per_m2": 4.5, "work_to_part_before_sides_relax_J_per_m2": 4.91, "work_to_part_by_PET_MAD_J_per_m2": 4.13, "given_back_as_sides_relax_J_per_m2": {"film": 0.22, "ceramic": 0.19}, "contact_angle_degrees": 29, "metal_surface_energy_J_per_m2": 2.4, "ceramic_surface_energy_mean_of_both_faces_J_per_m2": 2.4, "first_layer_above_highest_ceramic_atom_angstrom": 1.89, "first_layer_to_nearest_ceramic_atom": {"Ti–Co": {"least_angstrom": 2.23, "mean_angstrom": 2.59, "film_atoms": 12, "film_atoms_near_the_least": 6, "near_means_within_angstrom": 0.35}, "Ti–Si": {"least_angstrom": 2.41, "mean_angstrom": 2.63, "film_atoms": 12, "film_atoms_near_the_least": 10, "near_means_within_angstrom": 0.35}}, "in_the_top_angstrom_of_a_cell_of_the_bare_face": "2 Si and 2 Co", "area_angstrom2": 95.7, "film_principal_strains": [0.0567, 0.0168], "angle_as_laid_between_film_shortest_in_plane_bond_and_face_shortest_repeat_degrees": 14.0, "k_mesh": [4, 2, 1], "crystals": ["CoSi is indexed in P213, with a = 4.376 Å, as DFT relaxed it. It started from the Crystallography Open Database's entry 1010036, which PET-MAD relaxed first."], "structure_relaxed_by_PET_MAD": {"cell_angstrom": [[4.376, 4.376, 0.0], [-8.751, 13.127, 0.0], [0.0, 0.0, 27.188]], "elements": ["Co", "Co", "Co", "Co", "Co", "Si", "Si", "Si", "Si", "Si", "Si", "Si", "Si", "Si", "Si", "Co", "Co", "Co", "Co", "Co", "Co", "Co", "Co", "Co", "Co", "Si", "Si", "Si", "Si", "Si", "Si", "Si", "Si", "Si", "Si", "Co", "Co", "Co", "Co", "Co", "Co", "Co", "Co", "Co", "Co", "Si", "Si", "Si", "Si", "Si", "Si", "Si", "Si", "Si", "Si", "Co", "Co", "Co", "Co", "Co", "Co", "Co", "Co", "Co", "Co", "Si", "Si", "Si", "Si", "Si", "Si", "Si", "Si", "Si", "Si", "Co", "Co", "Co", "Co", "Co", "Ti", "Ti", "Ti", "Ti", "Ti", "Ti", "Ti", "Ti", "Ti", "Ti", "Ti", "Ti", "Ti", "Ti", "Ti", "Ti", "Ti", "Ti", "Ti", "Ti", "Ti", "Ti", "Ti", "Ti", "Ti", "Ti", "Ti", "Ti", "Ti", "Ti", "Ti", "Ti", "Ti", "Ti", "Ti", "Ti", "Ti", "Ti", "Ti", "Ti", "Ti", "Ti", "Ti", "Ti", "Ti", "Ti", "Ti", "Ti"], "positions_angstrom": [[-0.494, 11.359, 5.547], [-4.87, 11.359, 5.547], [-4.87, 15.735, 5.547], [-0.494, 2.608, 5.547], [-0.494, 6.984, 5.547], [-2.69, 10.552, 5.5], [-2.69, 14.927, 5.5], [1.685, 1.8, 5.5], [1.685, 6.176, 5.5], [-2.69, 6.176, 5.5], [-0.43, 9.167, 6.126], [-4.805, 9.167, 6.126], [-4.805, 13.543, 6.126], [3.946, 4.792, 6.126], [-0.43, 4.792, 6.126], [-2.654, 12.703, 6.346], [-7.03, 12.703, 6.346], [1.721, 3.952, 6.346], [1.721, 8.328, 6.346], [-2.654, 8.328, 6.346], [-1.749, 10.467, 7.622], [-6.125, 10.467, 7.622], [-6.125, 14.842, 7.622], [2.627, 6.091, 7.622], [-1.749, 6.091, 7.622], [-3.975, 11.342, 7.635], [-3.975, 15.718, 7.635], [0.401, 2.591, 7.635], [0.401, 6.967, 7.635], [-3.975, 6.967, 7.635], [-1.778, 12.717, 8.458], [-6.154, 12.717, 8.458], [2.598, 3.966, 8.458], [-1.778, 3.966, 8.458], [-1.778, 8.342, 8.458], [-3.92, 9.207, 8.503], [-3.92, 13.583, 8.503], [0.456, 0.456, 8.503], [0.456, 4.831, 8.503], [0.456, 9.207, 8.503], [-0.457, 11.401, 9.753], [-4.856, 11.404, 9.785], [-4.851, 15.758, 9.797], [-0.463, 2.656, 9.753], [-0.456, 7.024, 9.769], [-2.61, 10.52, 9.794], [-6.993, 10.525, 9.878], [1.769, 1.746, 9.897], [1.764, 6.152, 9.814], [-2.598, 6.148, 9.836], [-0.398, 9.148, 10.619], [-4.792, 9.158, 10.651], [-4.778, 13.546, 10.704], [3.964, 4.765, 10.632], [-0.429, 4.788, 10.623], [-2.624, 12.654, 10.653], [-7.03, 12.639, 10.757], [1.694, 3.878, 10.7], [1.738, 8.303, 10.684], [-2.661, 8.266, 10.666], [-1.72, 10.423, 11.873], [-6.08, 10.468, 12.039], [-6.095, 14.841, 12.114], [2.69, 6.13, 11.875], [-1.711, 6.137, 11.986], [-3.935, 11.34, 11.983], [-3.943, 15.67, 12.304], [0.412, 2.612, 12.324], [0.465, 7.092, 12.13], [-3.948, 6.961, 12.086], [-1.681, 12.515, 12.769], [-6.028, 12.691, 12.901], [2.508, 4.007, 12.815], [-1.667, 3.971, 12.84], [-1.736, 8.324, 12.794], [-3.903, 9.186, 12.849], [-3.773, 13.482, 12.91], [-8.397, 13.473, 12.857], [0.477, 4.984, 12.734], [0.466, 9.253, 12.901], [-4.837, 24.489, 14.66], [-7.144, 22.228, 15.007], [-4.0, 21.603, 14.841], [-6.127, 19.319, 14.459], [-3.165, 18.85, 14.772], [-0.419, 18.088, 15.015], [-5.292, 16.556, 15.027], [-2.7, 15.772, 14.806], [0.147, 15.418, 14.56], [-1.707, 13.145, 15.122], [-7.709, 25.143, 14.749], [-10.043, 23.227, 14.617], [-6.358, 24.045, 17.056], [-8.836, 21.821, 17.044], [-5.668, 21.1, 17.093], [-3.404, 23.473, 16.96], [-4.909, 18.384, 17.036], [-2.141, 17.499, 17.103], [-2.69, 20.418, 17.108], [-4.106, 15.303, 17.179], [-1.223, 14.806, 17.098], [0.923, 16.708, 17.109], [-9.257, 24.694, 17.066], [-7.318, 26.973, 16.963], [-4.748, 24.632, 19.375], [-6.936, 22.444, 19.375], [-4.019, 21.715, 19.375], [-6.207, 19.527, 19.375], [-3.29, 18.798, 19.375], [-0.373, 18.068, 19.375], [-5.478, 16.61, 19.375], [-2.561, 15.881, 19.375], [0.356, 15.151, 19.375], [-1.831, 12.964, 19.375], [-7.666, 25.361, 19.375], [-9.854, 23.173, 19.375], [-6.45, 24.146, 21.688], [-8.638, 21.958, 21.688], [-5.721, 21.229, 21.688], [-3.533, 23.417, 21.688], [-4.992, 18.312, 21.688], [-2.074, 17.582, 21.688], [-2.804, 20.5, 21.688], [-4.262, 15.394, 21.688], [-1.345, 14.665, 21.688], [0.843, 16.853, 21.688], [-9.367, 24.875, 21.688], [-7.18, 27.063, 21.688]]}, "structure_relaxed_by_DFT": {"cell_angstrom": [[4.376, 4.376, 0.0], [-8.751, 13.127, 0.0], [0.0, 0.0, 27.188]], "elements": ["Co", "Co", "Co", "Co", "Co", "Si", "Si", "Si", "Si", "Si", "Si", "Si", "Si", "Si", "Si", "Co", "Co", "Co", "Co", "Co", "Co", "Co", "Co", "Co", "Co", "Si", "Si", "Si", "Si", "Si", "Si", "Si", "Si", "Si", "Si", "Co", "Co", "Co", "Co", "Co", "Co", "Co", "Co", "Co", "Co", "Si", "Si", "Si", "Si", "Si", "Si", "Si", "Si", "Si", "Si", "Co", "Co", "Co", "Co", "Co", "Co", "Co", "Co", "Co", "Co", "Si", "Si", "Si", "Si", "Si", "Si", "Si", "Si", "Si", "Si", "Co", "Co", "Co", "Co", "Co", "Ti", "Ti", "Ti", "Ti", "Ti", "Ti", "Ti", "Ti", "Ti", "Ti", "Ti", "Ti", "Ti", "Ti", "Ti", "Ti", "Ti", "Ti", "Ti", "Ti", "Ti", "Ti", "Ti", "Ti", "Ti", "Ti", "Ti", "Ti", "Ti", "Ti", "Ti", "Ti", "Ti", "Ti", "Ti", "Ti", "Ti", "Ti", "Ti", "Ti", "Ti", "Ti", "Ti", "Ti", "Ti", "Ti", "Ti", "Ti"], "positions_angstrom": [[-0.494, 11.359, 5.547], [-4.87, 11.359, 5.547], [-4.87, 15.735, 5.547], [-0.494, 2.608, 5.547], [-0.494, 6.984, 5.547], [-2.69, 10.552, 5.5], [-2.69, 14.927, 5.5], [1.685, 1.8, 5.5], [1.685, 6.176, 5.5], [-2.69, 6.176, 5.5], [-0.43, 9.167, 6.126], [-4.805, 9.167, 6.126], [-4.805, 13.543, 6.126], [3.946, 4.792, 6.126], [-0.43, 4.792, 6.126], [-2.654, 12.703, 6.346], [-7.03, 12.703, 6.346], [1.721, 3.952, 6.346], [1.721, 8.328, 6.346], [-2.654, 8.328, 6.346], [-1.749, 10.467, 7.622], [-6.125, 10.467, 7.622], [-6.125, 14.842, 7.622], [2.627, 6.091, 7.622], [-1.749, 6.091, 7.622], [-3.975, 11.342, 7.635], [-3.975, 15.718, 7.635], [0.401, 2.591, 7.635], [0.401, 6.967, 7.635], [-3.975, 6.967, 7.635], [-1.778, 12.717, 8.458], [-6.154, 12.717, 8.458], [2.598, 3.966, 8.458], [-1.778, 3.966, 8.458], [-1.778, 8.342, 8.458], [-3.92, 9.207, 8.503], [-3.92, 13.583, 8.503], [0.456, 0.456, 8.503], [0.456, 4.831, 8.503], [0.456, 9.207, 8.503], [-0.454, 11.394, 9.769], [-4.863, 11.402, 9.799], [-4.84, 15.749, 9.815], [-0.457, 2.646, 9.77], [-0.461, 7.013, 9.79], [-2.614, 10.52, 9.81], [-6.998, 10.525, 9.898], [1.773, 1.748, 9.9], [1.761, 6.154, 9.822], [-2.609, 6.148, 9.856], [-0.408, 9.148, 10.603], [-4.799, 9.15, 10.646], [-4.78, 13.552, 10.699], [3.955, 4.762, 10.617], [-0.438, 4.785, 10.616], [-2.627, 12.661, 10.651], [-7.04, 12.652, 10.77], [1.693, 3.897, 10.684], [1.735, 8.303, 10.686], [-2.665, 8.272, 10.676], [-1.702, 10.408, 11.895], [-6.087, 10.445, 12.066], [-6.112, 14.822, 12.14], [2.692, 6.122, 11.895], [-1.72, 6.097, 12.021], [-3.947, 11.336, 11.977], [-3.959, 15.674, 12.336], [0.419, 2.603, 12.236], [0.452, 7.042, 12.099], [-3.939, 6.957, 12.139], [-1.691, 12.498, 12.764], [-6.024, 12.662, 12.88], [2.519, 3.994, 12.786], [-1.662, 3.905, 12.823], [-1.728, 8.308, 12.789], [-3.892, 9.179, 12.851], [-3.776, 13.48, 12.898], [-8.381, 13.502, 12.854], [0.46, 4.94, 12.76], [0.5, 9.199, 12.867], [-4.787, 24.598, 14.655], [-7.098, 22.47, 14.906], [-3.954, 21.64, 14.836], [-6.078, 19.243, 14.492], [-3.201, 18.807, 14.766], [-0.417, 18.103, 14.94], [-5.3, 16.524, 14.976], [-2.649, 15.801, 14.823], [0.213, 15.391, 14.531], [-1.706, 13.181, 15.071], [-7.646, 25.348, 14.826], [-9.96, 23.263, 14.583], [-6.277, 24.049, 16.996], [-8.756, 21.839, 16.988], [-5.71, 21.068, 16.975], [-3.393, 23.429, 16.947], [-4.928, 18.325, 17.012], [-2.106, 17.502, 17.05], [-2.694, 20.38, 17.02], [-4.094, 15.281, 17.109], [-1.153, 14.754, 17.044], [0.894, 16.744, 17.045], [-9.253, 24.685, 17.019], [-7.174, 27.091, 16.95], [-4.743, 24.631, 19.298], [-6.931, 22.444, 19.298], [-4.014, 21.714, 19.298], [-6.202, 19.526, 19.298], [-3.285, 18.797, 19.298], [-0.368, 18.068, 19.298], [-5.473, 16.609, 19.298], [-2.556, 15.88, 19.298], [0.362, 15.151, 19.298], [-1.826, 12.963, 19.298], [-7.66, 25.361, 19.298], [-9.848, 23.173, 19.298], [-6.445, 24.145, 21.611], [-8.633, 21.957, 21.611], [-5.716, 21.228, 21.611], [-3.528, 23.416, 21.611], [-4.986, 18.311, 21.611], [-2.069, 17.582, 21.611], [-2.799, 20.499, 21.611], [-4.257, 15.394, 21.611], [-1.34, 14.664, 21.611], [0.848, 16.852, 21.611], [-9.362, 24.874, 21.611], [-7.174, 27.062, 21.611]]}, "notes_on_the_results": {"known_limit": "The work to part is the strained film's, while the metal's surface energy is the unstrained one. The contact angle, the cap on the work of adhesion and any interface energy therefore mix the two, and may be biased where the strain changes the film's area by over 5%, as it does in this cell. The size of that bias wasn't calculated. ", "warnings": ["By PET-MAD's energies of known phases, these two would react, by 0.43 eV an atom. This is their contact before any new phase has grown."]}, "run_times": ["search of a film's placings with PET-MAD (128 atoms): 85 s on 16 vCPUs (AMD EPYC).", "r²SCAN+rVV10 relaxation of a slab, 5 runs (48 to 128 atoms): 102 to 651 s each on 16 vCPUs (AMD EPYC, Intel Xeon)."]}